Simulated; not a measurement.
{"formula": "La2Pd3Al", "space_group": "P6_3/mmc", "property": "electric field gradients and quadrupole couplings", "method": {"name": "r²SCAN", "program": "dft", "known_error": "In our tests on 74 crystals, 83 quadrupole couplings of various elements lay typically 10% from the measured ones, and within 25% four times in five, though small ones can be far off."}, "caution": "Some of these results are doubtful; see the notes after them.", "values": {"sites": null}, "structure": {"cell": {"a": 5.751, "c": 8.462}, "sites": [["La", "4f", "1/3", "2/3", 0.0616], ["Pd", "6h", 0.8342, 0.6684, 0.25], ["Al", "2a", 0, 0, 0]], "relaxed_in": "r²SCAN", "starting_structure": "a calculated one from the Alexandria database"}, "ground_state": {"method": "r²SCAN", "program": "dft", "energy_above_hull_meV_per_atom": 54, "magnetic_order": "none"}, "notes_on_the_results": {"notes": ["The gradients are for atoms at rest. Vzz is the tensor's principal value of largest size, in 10²¹ V/m², and η its asymmetry. C_Q is the size of eQVzz/h, for ²⁷Al, which has spin 5/2 and Q = +146.6 mb (Stone, IAEA, INDC(NDS)-0833, 2021). None is given as a value, since a gradient at Al didn't settle.", "The gradient at Al didn't settle, since its Vzz of about −0.28 changes by 0.09 on a coarser mesh of k-points.", "Vzz at other sites: La +7.01, Pd −6.05.", "At another element's site that isn't called unsure, a coarser mesh of k-points may change the gradient by up to a quarter, or by 0.04 × 10²¹ V/m² where it is small."]}, "run_times": {"this_property": ["r²SCAN single point with electric field gradients (12 atoms, 968 k-points): 11 s on 16 vCPUs (AMD EPYC).", "r²SCAN single point with electric field gradients (12 atoms, 486 k-points): 23 s on 4 vCPUs (AMD EPYC).", "Together these used 4.5 vCPU-minutes."]}}